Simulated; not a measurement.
{"formula": "AgHgSF", "space_group": "Pmma", "property": "electric field gradients and quadrupole couplings", "method": {"name": "r²SCAN", "program": "dft", "known_error": "These runs use's own PAW data, which differ from the ground state's."}, "notes": ["The gradients are for atoms at rest. Vzz is the tensor's principal value of largest size. A coupling is the size of eQVzz/h, for the isotope's tabulated quadrupole moment Q (Stone, IAEA, INDC(NDS)-0833, 2021). A site's number counts its element's sites in the structure's order.", "Spin–orbit coupling is left out, which can move the gradients at and beside Hg. In our tests it moved some heavy elements' by next to nothing, and Bi's in Bi₂Se₃ by over half.", "The remaining notes are on the crystal's structure and ground state.", "r²SCAN puts Cu's and Ag's filled d levels too high, so such a compound's gap is typically 0.6 to 1.1 eV too narrow, and can close."], "caution": "Some of these results are doubtful; see the notes after them.", "values": {"sites": {"Ag": {"Vzz_1e21_V_per_m2": -8.34, "asymmetry": 0.22}, "Hg1": {"Vzz_1e21_V_per_m2": -68.7, "asymmetry": 0.13, "Vzz_axis": "along c (towards a neighbouring S)", "isotope": "201Hg", "quadrupole_coupling_size_MHz": 643, "highest_NQR_line_MHz": 322}, "Hg2": {"Vzz_1e21_V_per_m2": -58.9, "asymmetry": 0.49, "Vzz_axis": "along a (towards a neighbouring S)", "isotope": "201Hg", "quadrupole_coupling_size_MHz": 551, "highest_NQR_line_MHz": 286}, "S": {"Vzz_1e21_V_per_m2": -9.08, "asymmetry": 0.3, "isotope": "33S", "quadrupole_coupling_size_MHz": 15.2, "highest_NQR_line_MHz": 7.73}, "F1": {"Vzz_1e21_V_per_m2": 3.32, "asymmetry": 0.89}, "F2": {"Vzz_1e21_V_per_m2": -2.03, "asymmetry": 0.65}}}, "structure": {"cell": {"a": 9.167, "b": 4.658, "c": 8.131}, "sites": [["Ag", "4i", 0.0872, 0, 0.3164], ["Hg", "2b", 0, 0.5, 0], ["Hg", "2f", 0.25, 0.5, 0.6843], ["S", "4j", -0.0075, 0.5, 0.7114], ["F", "2e", 0.25, 0, 0.0817], ["F", "2e", 0.25, 0, 0.547]], "relaxed_in": "r²SCAN", "starting_structure": "a calculated one, made by putting other elements into a structure from the Materials Project or the Crystallography Open Database and relaxing it with the learned potential PET-OMat"}, "ground_state": {"method": "r²SCAN", "program": "dft", "energy_above_hull_meV_per_atom": 50, "magnetic_order": "none"}, "notes_on_the_results": {"notes": ["We haven't compared a gradient at Hg1 and Hg2 with measurement, so the known error doesn't cover it.", "Where the asymmetry is near 1, Vzz's sign and axis say little."]}, "run_times": {"this_property": ["r²SCAN single point with electric field gradients (16 atoms, 108 k-points): 42 s on 4 vCPUs (Intel Xeon)."]}}